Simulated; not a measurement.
{"formula": "Co3Ga", "space_group": "Fm-3m", "property": "surface energy and work function", "of": {"face": "(1 1 1)", "terminations": ["half a plane of Co, with Co at 0.82 Å and Co at 1.64 Å beneath it as cut", "half a plane of Co, with Ga at 0.82 Å beneath it as cut"]}, "method": {"name": "r²SCAN on a slab", "program": "dft", "known_error": "In our r²SCAN tests on four faces of Fe and Ni, work functions were 0.25 to 1.0 eV too low, and Fe's mean surface energy matched measurement; other magnets' are untested."}, "notes": ["The slab was started in the crystal's magnetic order, and no other was tried at the face.", "The surface stress is rough: in our test on one face of a metal, it went from 0.8 to 1.9 N/m with the mesh and the thickness.", "The moments are sizes, for each element's outermost atoms, however deep those lie. Each is within a sphere whose radius is about 0.4 of its atom's shortest bond, so a change in that bond at the face changes the value by that alone.", "The cut leaves half of one plane on each side, and a face that ends in a whole plane can have very different values.", "The cut breaks 43.0 Co–Co (2.46 to 2.84 Å) and 43.0 Co–Ga (2.46 to 2.84 Å) bonds per nm², for the two new faces together.", "The slab's two sides differ, so its energy and stress are their means, and any pair of numbers is in the order of the terminations.", "The slab is bare and stoichiometric. A learned potential (PET-OMat) chose its cut and starting positions, from which r²SCAN relaxed it, with its middle held. A reconstruction may have been missed, and no other thickness was tried.", "The remaining notes are on the crystal's structure and ground state.", "r²SCAN puts the magnetic metals Cr, Fe and Co too low in energy beside many of their compounds, so one that has been made can seem unstable, most of all where that element is among its competing phases.", "r²SCAN can give a metal moments that are too large, or that the real one lacks, and can choose the wrong order."], "caution": "The crystal's structure or ground state is in some doubt; see the notes after the results.", "values": {"mean_surface_energy_J_per_m2": 2.22, "work_function_eV": [4.76, 4.16], "mean_tensile_surface_stress_averaged_over_directions_N_per_m": 1.8, "outer_atoms_move_out_from_slab_middle_A": [{"Co": -0.23}, {"Co": -0.26}], "moment_within_spheres_of_topmost_atoms_μB": [{"Co": 1.93}, {"Co": 1.95}], "their_moment_within_spheres_in_the_crystal_μB": [{"Co": 1.61}, {"Co": 1.61}]}, "structure": {"cell": {"a": 5.674}, "sites": [["Co", "4a", 0, 0, 0], ["Co", "8c", 0.25, 0.25, 0.25], ["Ga", "4b", 0.5, 0.5, 0.5]], "relaxed_in": "r²SCAN", "starting_structure": "a calculated one from the Alexandria database", "slab": {"atoms": 32, "thickness_A": 13.1, "surface_cell": {"a": 4.01, "b": 6.95, "gamma": 90.0}}}, "ground_state": {"method": "r²SCAN", "program": "dft", "energy_above_hull_meV_per_atom": 11, "magnetic_order": "ferromagnetic"}, "notes_on_the_results": {"notes": ["Another cut of this face gives 2.17 J/m², as the mean of its two sides.", "Another cut of this face gives 2.23 J/m².", "The remaining notes are on the crystal's structure and ground state.", "Learned potentials relaxed some other structures of this formula and put them higher, and DFT didn't calculate them, so one may still be lower."]}, "run_times": {"this_property": ["The learned potential PET-OMat, first guess at the structure, which DFT may not use (4 atoms): 13 s on 4 vCPUs (AMD EPYC).", "The learned potential PET-OMat, screening and relaxations of candidate slabs, 3 runs (at most 96 atoms): from 29 s (1 face) to 77 s (7 faces) on 16 vCPUs, summing to 2.3 min.", "r²SCAN relaxation in a fixed cell, 6 runs (spin-polarised, cell with vacuum): from 43 s (16 atoms, 81 k-points, 5 steps) to 3.6 min (32 atoms, 54 k-points, 5 steps) on 16 vCPUs (Intel Xeon), summing to 10 min.", "r²SCAN single point, 8 runs (spin-polarised): from 35 s (16 atoms, 196 k-points, cell with vacuum) to 4.0 min (32 atoms, 112 k-points, cell with vacuum) on 16 vCPUs (Intel Xeon), summing to 18 min.", "r²SCAN single point, 3 runs (4 atoms, spin-polarised): from 82 s (3,920 k-points) to 4.6 min (4,508 k-points) on 4 vCPUs (Intel Xeon), summing to 9.2 min.", "Together these used 8.8 vCPU-hours.", "These runs were for 6 cuts of its faces together."]}}